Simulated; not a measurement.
{"formula": "CaEu2(BO3)2", "space_group": "C2/m", "property": "electric field gradients and quadrupole couplings", "method": {"name": "r²SCAN", "program": "dft", "known_error": "In our tests on 74 crystals, none a known magnet or with a U, 83 quadrupole couplings lay typically 10% from the measured ones, but small ones can be far off, and in four salts with nearly degenerate d orbitals Fe's Mössbauer splittings were mostly 1.6 to 3 times too large."}, "notes": ["The gradients are for atoms at rest. Vzz is the tensor's principal value of largest size. A coupling is the size of eQVzz/h, for the isotope's tabulated quadrupole moment Q (Stone, IAEA, INDC(NDS)-0833, 2021). A site's number counts its element's sites in the structure's order.", "Spin–orbit coupling is left out, which can move the gradients at and beside Eu. In our tests it moved some heavy elements' by next to nothing, and Bi's in Bi₂Se₃ by over half.", "We haven't compared a gradient at Eu with measurement, so the known error doesn't cover it.", "The gradients are those of the magnetic state, whose order, uneven filling of the orbitals or slight distortion can give a site a gradient or an asymmetry that the structure's symmetry forbids. Where it makes a site's atoms differ, the largest is given. An NQR line leaves out the hyperfine field of that order, which would split it.", "The remaining notes are on the crystal's structure and ground state.", "r²SCAN can make the volume of a compound of divalent Eu 5% too small.", "r²SCAN puts europium's filled 4f states too high, so the real gap may be much wider than r²SCAN's.", "r²SCAN can choose the wrong magnetic order, or give one to a crystal that really has none."], "caution": "The crystal's structure or ground state is in some doubt; see the notes after the results.", "values": {"sites": {"Ca": {"Vzz_1e21_V_per_m2": -2.72, "asymmetry": 0.46, "isotope": "43Ca", "quadrupole_coupling_size_MHz": 2.68, "highest_NQR_line_MHz": 0.561}, "Eu": {"Vzz_1e21_V_per_m2": 7.84, "asymmetry": 0.13, "isotope": "151Eu", "quadrupole_coupling_size_MHz": 171, "highest_NQR_line_MHz": 51.2}, "B": {"Vzz_1e21_V_per_m2": 2.66, "asymmetry": 0.11, "Vzz_axis": "at 90° to its shortest bond (to O)", "isotope": "11B", "quadrupole_coupling_size_MHz": 2.61, "highest_NQR_line_MHz": 1.31}, "O1": {"Vzz_1e21_V_per_m2": -5.62, "asymmetry": 0.59, "isotope": "17O", "quadrupole_coupling_size_MHz": 3.48, "highest_NQR_line_MHz": 0.985}, "O2": {"Vzz_1e21_V_per_m2": -5.29, "asymmetry": 0.78, "isotope": "17O", "quadrupole_coupling_size_MHz": 3.28, "highest_NQR_line_MHz": 0.898}}}, "structure": {"cell": {"a": 9.27, "b": 5.271, "c": 6.434, "beta": 119.54}, "sites": [["Ca", "2a", 0, 0, 0], ["Eu", "4i", 0.2048, 0, 0.6818], ["B", "4i", 0.4524, 0, 0.2525], ["O", "4i", 0.2831, 0, 0.1489], ["O", "8j", 0.0409, 0.2747, 0.3017]], "relaxed_in": "r²SCAN", "starting_structure": "a calculated one, made by putting other elements into a structure from the Materials Project or the Crystallography Open Database and relaxing it with the learned potential PET-OMat"}, "ground_state": {"method": "r²SCAN", "program": "dft", "energy_above_hull_meV_per_atom": 18, "magnetic_order": "ferromagnetic"}, "notes_on_the_results": {"notes": ["By Löwdin's projections, B's p orbital along the axis of Vzz holds 0.55 electrons, and the two across it 0.65 each on average. These counts move charge from anions to cations, so they compare only between sites with like neighbours, and to about 0.03 electron. In our tests an imbalance of under 0.2 electron followed the gradient poorly.", "The remaining notes are on the crystal's structure and ground state.", "Going by its formulas, the lowest mixture of competing phases holds more trivalent Eu than the crystal does. r²SCAN binds that ion too weakly, and so puts the crystal too low against that mixture."]}, "run_times": {"this_property": ["r²SCAN single point with electric field gradients (11 atoms, 288 k-points, spin-polarised): 11 s on 16 vCPUs (AMD EPYC).", "r²SCAN single point (11 atoms, 288 k-points, spin-polarised): 36 s on 16 vCPUs (Intel Xeon).", "Together these used 13 vCPU-minutes."]}}